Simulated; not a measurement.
{"formula": "Ti5Ta2Nb", "space_group": "Fmm2", "property": "relaxed structure and formation energy", "method": {"name": "r²SCAN", "program": "our DFT code", "known_error": "On alloys and other crystals with few anions or none in our tests, it missed measured formation enthalpies by 0.05 eV per atom and volumes by 1.5% on average. Its competing phases and elements may have used any of our builds. Put on one zero, their energies agreed within 0.13 meV per atom in nine of ten, but about one magnetic run in fifty ended in another state."}, "notes": ["The values with spin–orbit coupling rest on a further run, with no atom moved. All the others leave it out.", "The hull is built from a list of measured and predicted phases of these elements, in the same method. Most of those were relaxed by a learned potential and then loosely by DFT, which in a few left the potential's cell as it was.", "In our tests the cohesive energies of 22 transition metals missed by 0.4 eV per atom on average, and a compound carries its elements' errors in proportion.", "The states at the Fermi level are averaged over about 0.1 eV.", "A label such as Ti1 counts that element's sites, in the structure's order.", "The formation energy is relative to ω-Ti (lower in r²SCAN than its usual form), bcc Ta and bcc Nb.", "Our list of phases has no other structure of this formula, so none was compared."], "values": {"formation_energy_eV_per_atom": 0.096, "energy_above_hull_meV_per_atom": 99, "cohesive_energy_eV_per_atom": 5.62, "band_gap_eV": 0.0, "states_at_fermi_level_per_eV_per_atom": 1.2, "unenhanced_sommerfeld_coefficient_mJ_per_K2_per_mol_of_atoms": 2.82, "density_g_per_cm3": 8.23, "volume_Å3_per_atom": 17.51, "magnetic_order": "none", "formation_energy_with_spin_orbit_eV_per_atom": 0.092, "band_gap_with_spin_orbit_eV": 0.0, "states_at_fermi_level_with_spin_orbit_per_eV_per_atom": 1.21, "dimensions_of_bonding": 3, "is_polar": true, "nearest_neighbours_Å": {"Ti–Nb": 2.79, "Ti–Ta": 2.79, "Ti–Ti": 2.8}, "neighbours": {"Ti1": "8 Ti (4 at 2.80, 2 at 2.87 and 2 at 2.94 Å), 4 Ta (2 at 2.91 and 2 at 3.58 Å) and 2 Nb at 3.37 Å", "Ti2": "2 Nb at 2.79 Å, 6 Ti (2 at 2.80, 2 at 2.95 and 2 at 3.37 Å) and 4 Ta at 2.90 Å", "Ti3": "4 Ta (2 at 2.79 and 2 at 2.80 Å), 6 Ti (4 at 2.87 to 2.95 and 2 at 3.34 to 3.39 Å) and 2 Nb at 2.90 and 2.91 Å", "Ta": "10 Ti (9 at 2.79 to 2.91 and 1 at 3.58 Å), 2 Nb at 2.96 and 3.52 Å and 2 Ta at 3.37 Å", "Nb": "10 Ti (8 at 2.79 to 2.91 and 2 at 3.37 Å) and 4 Ta (2 at 2.96 and 2 at 3.52 Å)"}, "lowest_mixture_of_other_formulas": [{"formula": "Ti", "share_of_atoms": 0.625}, {"formula": "Ta2Nb3", "space_group": "C2/m", "share_of_atoms": 0.208, "formation_energy_eV_per_atom": -0.005, "structure_is_by_analogy": true}, {"formula": "Ta", "space_group": "P-42_1m", "share_of_atoms": 0.167, "formation_energy_eV_per_atom": -0.01, "lies_below_the_elements_reference": true, "structure_is_from": "the Materials Project"}], "energy_above_that_mixture_meV_per_atom": 99}, "structure": {"cell": {"a": 6.732, "b": 8.787, "c": 9.471}, "sites": [["Ti", "4a", 0, 0, 0], ["Ti", "8b", 0.25, 0.25, 0.0481], ["Ti", "8d", 0.248, 0, 0.2556], ["Ta", "8c", 0, 0.2494, 0.7981], ["Nb", "4a", 0, 0, 0.507]], "relaxed_in": "r²SCAN", "before_relaxation": {"source": "a calculated one from the Alexandria database", "space_group": "Fmm2", "cell": {"a": 6.65, "b": 8.906, "c": 9.474}, "sites": [["Ti", "4a", 0, 0, 0], ["Ti", "8b", 0.25, 0.25, 0.046], ["Ti", "8d", 0.2475, 0, 0.2552], ["Ta", "8c", 0, 0.2477, 0.7959], ["Nb", "4a", 0, 0, 0.507]]}}, "repeats": [{"of": "relaxation and ground state", "report": ["VASP relaxed Ti₅Ta₂Nb again in r²SCAN, from our DFT code's structure but with its own starting spins, with VASP's own PAW files and energies of the elements. Our DFT code's values are in brackets.", "It has space group Fmm2, with a = 6.735 Å (6.732 Å), b = 8.777 Å (8.787 Å), c = 9.475 Å (9.471 Å), and no atom shifted by more than 0.004 Å within the cell.", "Formation energy: 0.095 eV per atom (0.096).", "Volume: 17.50 Å³ per atom (17.51).", "Gap: 0.00 eV (0.00)."], "run_times": {"this_calculation": ["The learned potential PET-OMat, finite-difference Hessian to precondition DFT's relaxation, 3 runs (8 atoms): 9 s each on 4 vCPUs, summing to 27 s."]}}], "notes_on_the_results": {"notes": ["DFT reaches this structure both by itself and after a learned potential has taken the relaxation's first steps. No distortion of lower symmetry was looked for, except any that an order of spins or orbitals brings, so the crystal may be unstable against one.", "No lower state came from starting with parallel or opposed spins."]}, "run_times": {"relaxation_and_ground_state": ["The learned potential PET-MAD, first guess at the structure, which DFT may not use (8 atoms): 12 s on 4 vCPUs (AMD EPYC).", "Our DFT code, r²SCAN single point, 19 runs (8 atoms): from 15 s (360 k-points, light settings) to 77 s (7×7×7 k-mesh, spin-polarised, light settings) on 4 vCPUs, summing to 15 min.", "Our DFT code, r²SCAN single point, 4 runs (spin-polarised, light settings): from 25 s (16 atoms, 180 k-points) to 40 s (8 atoms, 7×7×7 k-mesh) on 16 vCPUs (AMD EPYC), summing to 2.1 min.", "Our DFT code, r²SCAN relaxation, 4 runs (8 atoms): from 9 s (288 k-points, 4 steps) to 20 s (105 k-points, spin-polarised, 4 steps) on 16 vCPUs (AMD EPYC), summing to 62 s.", "Our DFT code, r²SCAN single point with band energies (8 atoms, 7×7×7 k-mesh, bands at 254 k-points): 16 s on 16 vCPUs (AMD EPYC).", "Our DFT code, r²SCAN single point with density of states (8 atoms, 189 k-points, 1,512-point k-mesh for the density of states): 13 s on 16 vCPUs (AMD EPYC).", "Our DFT code, r²SCAN+SOC single point with density of states (8 atoms, 189 k-points, 1,512-point k-mesh for the density of states): 38 s on 16 vCPUs (AMD EPYC).", "Together these used 2.1 vCPU-hours."]}}